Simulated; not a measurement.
{"formula": "Rb2NiBr2Cl2", "space_group": "Cmmm", "property": "orbital make-up of the electronic states", "method": {"name": "r²SCAN+U+rVV10 (U = 2.4 eV on Ni), with Löwdin's projections of the states", "program": "our DFT code", "known_error": "In our tests on eleven compounds of Cr to Ni, VASP's U, which acts on other orbitals than our DFT code's, gave the d states 1 to 9 points more of the valence edge, in one made the lowest empty state another band's, and moved the d states' centre up by up to 0.4 eV and the anion's p down by up to 0.6 in the five where those were compared, while another choice of orbitals often changes a share by 10 to 60% of itself."}, "notes": ["Our DFT code projects the states on free atoms' orbitals, made orthogonal by Löwdin's method, and our own script averages over energy, so counts and shares are approximate.", "A shell's centre is the mean energy of the middle 80% of its filled states, over all its element's atoms, and its marks are the means around their 10% and 90% points. Its count includes its share of the bonds, so a formally empty shell has one too.", "Energies are from the valence-band top, and states are counted down to −12 eV, or −17 for Rb 4p, Br 4p and Cl 3p. A shell may have gaps between its marks, so its centre is a mean and needn't be a level. Weight in a distant band can pull a mark far out, and the centre too.", "The U lowers the filled states of the shell that it acts on and raises the empty ones, so these figures depend on its size.", "The shares of the highest filled and the lowest empty state are means over any states that are degenerate with them. Those within 0.3 eV can differ, since a flatter band nearby can outweigh that state.", "The rest of the states lies in shells that aren't named, such as most elements' outer s, or in no orbital, as between the atoms. Most metals' empty p shells aren't projected on, so their neighbours' counts and shares take in part of that weight.", "These states are calculated without spin–orbit coupling, which would split Br 4p and Rb 4p.", "The remaining notes are on the crystal's structure and ground state.", "In our tests on five chlorides and bromides, the gap in r²SCAN with a U was up to 1.5 eV too narrow.", "r²SCAN+U+rVV10 can choose the wrong magnetic order, or give one to a crystal that really has none."], "caution": "The crystal's structure or ground state is in some doubt; see the notes after the results.", "values": {"filled_shells": {"Rb 4p": {"electrons_per_atom": 6.0, "centre_eV": -9.18, "lower_mark_eV": -9.3, "upper_mark_eV": -9.1}, "Ni 3d": {"electrons_per_atom": 8.3, "centre_eV": -3.76, "lower_mark_eV": -5.4, "upper_mark_eV": -1.5}, "Br 4p": {"electrons_per_atom": 5.6, "centre_eV": -1.32, "lower_mark_eV": -3.0, "upper_mark_eV": -0.5}, "Cl 3p": {"electrons_per_atom": 5.7, "centre_eV": -1.89, "lower_mark_eV": -3.4, "upper_mark_eV": -0.7}}, "shares_within_0.3_eV_of_the_valence_band_top_percent": {"Br 4p": 48, "Cl 3p": 37, "Ni 3d": 13, "the rest": 1}, "shares_within_0.3_eV_of_the_conduction_band_bottom_percent": {"Ni 3d": 93, "Br 4p": 6, "the rest": 1}, "shares_of_the_highest_filled_state_percent": {"Br 4p": 50, "Cl 3p": 37, "Ni 3d": 12, "the rest": 1}, "shares_of_the_lowest_empty_state_percent": {"Ni 3d": 93, "Br 4p": 6, "the rest": 1}}, "structure": {"cell": {"a": 9.976, "b": 11.123, "c": 4.267}, "sites": [["Rb", "4e", 0.25, 0.25, 0], ["Ni", "2c", 0.5, 0, 0.5], ["Br", "4h", 0.2541, 0, 0.5], ["Cl", "4j", 0, 0.2919, 0.5]], "relaxed_in": "r²SCAN+U+rVV10 (U = 2.4 eV on Ni)", "starting_structure": "a calculated one, made by putting other elements into a structure from the Materials Project or the Crystallography Open Database and relaxing it with the learned potential PET-OMat"}, "ground_state": {"method": "r²SCAN+U+rVV10", "program": "our DFT code", "energy_above_hull_meV_per_atom": 147, "magnetic_order": "antiferromagnetic"}, "notes_on_the_results": {"notes": ["The highest energy at which Rb 4p holds most of the states is −9.02 eV, and the next band begins 3.60 eV above that.", "The remaining notes are on the crystal's structure and ground state.", "The electrons with a U may settle in several states, and this is the lowest that a search found in this cell."]}, "run_times": {"this_property": ["Our DFT code, r²SCAN+U+rVV10 single point with density of states (14 atoms, 4×4×4 k-mesh, 9×9×9 k-mesh for the density of states, spin-polarised): 41 s on 16 vCPUs (AMD EPYC)."]}}